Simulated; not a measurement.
{"formula": "C6H8CdClO3P", "space_group": "C2/c", "property": "refractive index and optical absorption", "method": {"name": "r²SCAN+rVV10 by independent particles, moved to HSE06's gap, without excitons, local fields, phonons or spin–orbit coupling", "program": "dft", "known_error": "In our tests on 54 crystals with direct gaps over 1.2 eV, it missed the refractive index measured below the gap by 3% on average, while Abbe numbers were about a quarter too high, and absorption near the edge was often only half the measured."}, "notes": ["Local fields would lower the index and the absorption most for light polarised perpendicular to its layers. In our tests on four layered semiconductors, that index less the one within the layers was 0.2 to 0.6 too high, so a large birefringence may be half the real one, and a small one many times too small or of the wrong sign.", "Coordinates of k are in the reciprocal axes of the conventional cell.", "The remaining notes are on the crystal's structure and ground state.", "The gap in r²SCAN+rVV10 is typically 20 to 30% too narrow, by our tests."], "structure": {"cell": {"a": 24.742, "b": 5.821, "c": 13.741, "beta": 120.34}, "sites": [["Cd", "4a", 0, 0, 0], ["Cd", "4e", 0, 0.2323, 0.25], ["H", "8f", 0.058, 0.4333, 0.998], ["H", "8f", 0.061, 0.3933, 0.1125], ["H", "8f", 0.076, 0.2447, 0.8644], ["H", "8f", 0.1644, 0.0693, 0.2491], ["H", "8f", 0.1606, 0.212, 0.0665], ["H", "8f", 0.1705, 0.3935, 0.3804], ["H", "8f", 0.2146, 0.1193, 0.5413], ["H", "8f", 0.2204, 0.4446, 0.6711], ["C", "8f", 0.1605, 0.2672, 0.8102], ["C", "8f", 0.1911, 0.0804, 0.7956], ["C", "8f", 0.1945, 0.4622, 0.8689], ["C", "8f", 0.2108, 0.2183, 0.1005], ["C", "8f", 0.2413, 0.0311, 0.0867], ["C", "8f", 0.2444, 0.4113, 0.1598], ["P", "8f", 0.0793, 0.2606, 0.7653], ["O", "8f", 0.0481, 0.0447, 0.6959], ["O", "8f", 0.0488, 0.4864, 0.708], ["O", "8f", 0.0621, 0.312, 0.0501], ["Cl", "8f", 0.0825, 0.2163, 0.4635]], "relaxed_in": "r²SCAN+rVV10", "starting_structure": "a measured one from the Crystallography Open Database"}, "values": {"refractive_index_at_long_wavelengths": 1.77, "electronic_permittivity": 3.12, "refractive_index_at_589_nm": 1.8, "refractive_index_at_589_nm_by_polarisation": {"at 9° from c": 1.69, "along b": 1.83, "nearly perpendicular to the bc plane": 1.89}, "birefringence_at_long_wavelengths": 0.178, "birefringence_at_589_nm": 0.203, "abbe_number": 28, "onset_of_direct_absorption_at_1_per_μm_eV": 4.86, "onset_above_band_gap_eV": 0.18, "onset_of_direct_absorption_at_10_per_μm_eV": 4.99, "direct_absorption_at_589_nm_per_μm": 0, "efficiency_of_an_ideal_solar_cell_0.5_μm_thick_by_direct_absorption_percent": 0.0}, "ground_state": {"method": "r²SCAN+rVV10", "program": "dft", "energy_above_hull_meV_per_atom": 132, "magnetic_order": "none"}, "notes_on_the_results": {"notes": ["Every transition is moved up by 0.73 eV, which makes the least direct gap 4.82 eV, as in HSE06. The band gap in HSE06 is 4.68 eV, and without phonons nothing is absorbed between the two.", "The transition across r²SCAN+rVV10's least direct gap, at a point near k = (0.63, 0, −0.11), is weak: its Kane energy 2|p|²/m is 0.10 eV, as a mean over polarisations. The first transition at that point whose mean Kane energy is 1 eV or more lies 0.80 eV higher.", "The polarisations' onsets lie close together: their spread, from where one reaches 1 per μm to where all do, is 0.07 eV.", "Up to 12 eV, the mean ε₂, smoothed by 0.1 eV, has peaks of 4.5 at 6.1 eV and 1.3 at 7.5 eV.", "The onsets share the error of HSE06's gap. In our tests on crystals other than halides to which it gave 4 to 6 eV, HSE06 missed 14 measured band gaps by 0.4 eV on average, nearly always too narrow, and 28 edges of absorption by as much, either way."]}, "run_times": {"this_property": ["HSE06 single point with band energies (80 atoms, 12 k-points, bands at 6 k-points): 49 s on 32 vCPUs (AMD EPYC).", "r²SCAN+rVV10 single point with independent-particle optics (80 atoms, 24 k-points, 12-point k-mesh for the optics, 365 bands, k·p interpolation between the k-points): 80 s on 16 vCPUs (AMD EPYC).", "r²SCAN+rVV10 single point with independent-particle optics (80 atoms, 24 k-points, 1 k-point for the optics, 123 empty bands): 49 s on 16 vCPUs (AMD EPYC).", "Together these used 61 vCPU-minutes."]}}